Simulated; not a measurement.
{"formula": "NbRuPdPt", "space_group": "Pmmm", "property": "relaxed structure and formation energy", "method": {"name": "r²SCAN", "program": "dft", "known_error": "On alloys and other crystals with few anions or none in our tests, it missed measured formation enthalpies by 0.05 eV per atom and volumes by 1.5% on average. Its competing phases and elements may have used any of our builds. Put on one zero, their energies agreed within 0.13 meV per atom in nine of ten, but about one magnetic run in fifty ended in another state."}, "notes": ["A learned potential took the relaxation's first steps, and DFT finished it. No distortion of lower symmetry was looked for, except any that an order of spins or orbitals brings, so the crystal may be unstable against one.", "The values with spin–orbit coupling rest on a further run, with no atom moved. All the others leave it out.", "The hull is built from a list of measured and predicted phases of these elements, in the same method. Most of those were relaxed by a learned potential and then loosely by DFT, which in a few left the potential's cell as it was.", "In our tests the cohesive energies of 22 transition metals missed by 0.4 eV per atom on average, and a compound carries its elements' errors in proportion.", "The states at the Fermi level are averaged over about 0.1 eV.", "Our list of phases has no other structure of this formula, so none was compared."], "structure": {"cell": {"a": 3.832, "b": 3.878, "c": 4.049}, "sites": [["Nb", "1a", 0, 0, 0], ["Ru", "1f", 0.5, 0.5, 0], ["Pd", "1g", 0, 0.5, 0.5], ["Pt", "1d", 0.5, 0, 0.5]], "relaxed_in": "r²SCAN", "before_relaxation": {"source": "a calculated one from the Alexandria database", "space_group": "Pmmm", "cell": {"a": 3.869, "b": 3.908, "c": 4.081}, "sites": [["Nb", "1a", 0, 0, 0], ["Ru", "1f", 0.5, 0.5, 0], ["Pd", "1g", 0, 0.5, 0.5], ["Pt", "1d", 0.5, 0, 0.5]]}}, "values": {"formation_energy_eV_per_atom": -0.443, "energy_above_hull_meV_per_atom": 59, "cohesive_energy_eV_per_atom": 6.07, "band_gap_eV": 0.0, "states_at_fermi_level_per_eV_per_atom": 0.73, "unenhanced_sommerfeld_coefficient_mJ_per_K2_per_mol_of_atoms": 1.71, "density_g_per_cm3": 13.67, "volume_Å3_per_atom": 15.04, "magnetic_order": "none", "formation_energy_with_spin_orbit_eV_per_atom": -0.441, "band_gap_with_spin_orbit_eV": 0.0, "states_at_fermi_level_with_spin_orbit_per_eV_per_atom": 0.74, "dimensions_of_bonding": 3, "is_polar": false, "nearest_neighbours_Å": {"Nb–Ru": 2.73, "Pd–Pt": 2.73}, "neighbours": {"Nb": "4 Ru at 2.73 Å, 4 Pt at 2.79 Å and 4 Pd at 2.80 Å [cuboctahedron]", "Ru": "4 Nb at 2.73 Å, 4 Pd at 2.79 Å and 4 Pt at 2.80 Å [cuboctahedron]", "Pd": "4 Pt at 2.73 Å, 4 Ru at 2.79 Å and 4 Nb at 2.80 Å [cuboctahedron]", "Pt": "4 Pd at 2.73 Å, 4 Nb at 2.79 Å and 4 Ru at 2.80 Å [cuboctahedron]"}, "shortest_distances_of_other_pairs_Å": {"Nb–Nb": 3.83, "Ru–Ru": 3.83, "Pd–Pd": 3.83, "Pt–Pt": 3.83}, "lowest_mixture_of_other_formulas": [{"formula": "NbRu2Pt", "space_group": "P4/mmm", "share_of_atoms": 0.5, "formation_energy_eV_per_atom": -0.442, "structure_is_from": "Alexandria"}, {"formula": "NbPdPt2", "space_group": "Pmmn", "share_of_atoms": 0.25, "formation_energy_eV_per_atom": -0.683, "structure_is_by_analogy": true}, {"formula": "NbPd3", "space_group": "Pmmn", "share_of_atoms": 0.25, "formation_energy_eV_per_atom": -0.442, "structure_is_from": "the Materials Project"}], "energy_above_that_mixture_meV_per_atom": 59}, "notes_on_the_results": {"notes": ["The formation energy is relative to bcc Nb, hcp Ru, fcc Pd (ferromagnetic in r²SCAN, unlike the real metal; the moments lower that metal by about 10 meV per Pd atom) and fcc Pt.", "No lower state came from starting with parallel or opposed spins."]}, "run_times": {"relaxation_and_ground_state": ["The learned potential PET-MAD, first guess at the structure, which DFT may not use (4 atoms): 9 s on 4 vCPUs (AMD EPYC).", "r²SCAN single point, 13 runs: from 6 s (4 atoms, 150 k-points, spin-polarised) to 23 s (8 atoms, 320 k-points, spin-polarised, light settings) on 4 vCPUs (AMD EPYC), summing to 2.8 min.", "r²SCAN relaxation (4 atoms, 588 k-points, 4 steps): 16 s on 4 vCPUs (AMD EPYC).", "r²SCAN relaxation (4 atoms, 3,456 k-points, 4 steps): 23 s on 16 vCPUs (AMD EPYC).", "r²SCAN single point with band energies (4 atoms, 686 k-points, bands at 530 k-points): 15 s on 4 vCPUs (AMD EPYC).", "r²SCAN single point with density of states (4 atoms, 2,662 k-points): 29 s on 4 vCPUs (AMD EPYC).", "r²SCAN+SOC single point with density of states (4 atoms, 2,662 k-points): 26 s on 16 vCPUs (AMD EPYC).", "Together these used 29 vCPU-minutes."]}}